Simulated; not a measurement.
{"formula": "La2YIn", "space_group": "I4/mmm", "property": "Bader charges", "method": {"name": "r²SCAN, with Bader's analysis of the density", "program": "our DFT code", "known_error": "In our tests on over 100 crystals, our DFT code's and VASP's mean charges of an element differed by 0.01 e in the median, and by about 0.3 e at most, in perchlorates, where our DFT code's match a calculation with all the electrons."}, "notes": ["A Bader charge is not an oxidation state: in a salt it's usually smaller, and in an alloy it also counts how the atoms share the space.", "Our own script averages the atoms' charges, and gives any maximum of the density on a bond between two like atoms of a non-metal or metalloid to those atoms.", "Electrons between the atoms, as in an electride, count as an atom's unless the density has a maximum there."], "caution": "The crystal's structure or ground state is in some doubt; see the notes after the results.", "values": {"mean_charges_e": {"La": 0.53, "Y": 0.75, "In": -1.82}, "mean_basin_volumes_Å3": {"La": 29.5, "Y": 24.9, "In": 41.2}}, "structure": {"cell": {"a": 4.856, "c": 10.614}, "sites": [["La", "4d", 0, 0.5, 0.25], ["Y", "2a", 0, 0, 0], ["In", "2b", 0, 0, 0.5]], "relaxed_in": "r²SCAN", "starting_structure": "a calculated one from the Alexandria database"}, "ground_state": {"method": "r²SCAN", "program": "our DFT code", "energy_above_hull_meV_per_atom": 38, "magnetic_order": "none"}, "notes_on_the_results": {"notes": ["The remaining notes are on the crystal's structure and ground state.", "Another structure of this formula, one from Alexandria in space group P4/mmm, lies 13 meV per atom below the crystal."]}, "run_times": {"this_property": ["Our DFT code, r²SCAN single point with Bader charges (4 atoms, 2,025 k-points): 31 s on 4 vCPUs (Intel Xeon)."]}}